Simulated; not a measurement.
{"series": "Ions by the loss of Cl from TiHClₙ, in the gas", "what_changes": "the number of Cl ligands, n", "about": "These values are gathered from the members' own records, and the series may have further members that aren't given here. A pair of members is compared in the methods that have both. The methods disagree on it if two put it in opposite orders, each by more than any stated margin, and it's otherwise too close to tell if one is within that margin. Signs are counted likewise. A percentage is null where the mean size is within the margin. Agreement between methods doesn't show that they're right.", "quantities": [{"quantity": "the threshold at 0 K of dissociative attachment, with the electron on what is lost, in eV", "methods_and_checks": ["A threshold is the least energy that an electron has to bring for the parts at rest, with no barrier or resonance calculated, and a negative one means that the step gives out energy. Single points in PySCF, in a triple-zeta basis with diffuse functions (quadruple zeta for CCSD(T)), on ωB97X-D3(BJ) structures, with a shared spin–orbit shift and, unless the value is vertical, zero-point energy. A member may never have been made. Each ion has the lowest form that any start reached. Other isomers weren't searched for, and may lie lower. Thresholds of attachment aren't checked against measurements."], "members": [{"member": "e⁻ + TiHCl → TiH + Cl⁻", "ωB97M-V": 1.32, "PBE0-D3(BJ)": 1.27, "r²SCAN-D4": 1.28, "B2GP-PLYP-D3(BJ)": 1.41, "CCSD(T)": 1.48}, {"member": "e⁻ + TiHCl2 → TiHCl + Cl⁻", "ωB97M-V": 0.99, "PBE0-D3(BJ)": 1.1, "r²SCAN-D4": 1.23, "B2GP-PLYP-D3(BJ)": 1.15, "CCSD(T)": 1.25}, {"member": "e⁻ + TiHCl3 → TiHCl2 + Cl⁻", "note": "ωB97M-V is 0.38 eV from CCSD(T) for this value, so the main value is unsure.", "ωB97M-V": 0.41, "PBE0-D3(BJ)": 0.6, "r²SCAN-D4": 0.89, "B2GP-PLYP-D3(BJ)": 0.77, "CCSD(T)": 0.79}], "agreement": {"margin": 0.05, "all methods": {"on_each_member's_sign": {"agree": 3, "disagree": 0}, "on_each_pair's_order": {"agree": 2, "disagree": 0, "too_close_to_tell": 1}}, "PBE0-D3(BJ) against ωB97M-V": {"on_each_member's_sign": {"agree": 3, "disagree": 0}, "on_each_pair's_order": {"agree": 3, "disagree": 0}, "mean_difference": 0.0833, "mean_absolute_difference_as_percent_of_the_mean_size": 12.9, "mean_absolute_difference_in_changes_between_members_as_percent_of_their_mean_size": 26.4}, "r²SCAN-D4 against ωB97M-V": {"on_each_member's_sign": {"agree": 3, "disagree": 0}, "on_each_pair's_order": {"agree": 2, "disagree": 0, "too_close_to_tell": 1}, "mean_difference": 0.227, "mean_absolute_difference_as_percent_of_the_mean_size": 27.9, "mean_absolute_difference_in_changes_between_members_as_percent_of_their_mean_size": 57.1}, "B2GP-PLYP-D3(BJ) against ωB97M-V": {"on_each_member's_sign": {"agree": 3, "disagree": 0}, "on_each_pair's_order": {"agree": 3, "disagree": 0}, "mean_difference": 0.203, "mean_absolute_difference_as_percent_of_the_mean_size": 22.4, "mean_absolute_difference_in_changes_between_members_as_percent_of_their_mean_size": 29.7}, "CCSD(T) against ωB97M-V": {"on_each_member's_sign": {"agree": 3, "disagree": 0}, "on_each_pair's_order": {"agree": 3, "disagree": 0}, "mean_difference": 0.267, "mean_absolute_difference_as_percent_of_the_mean_size": 29.4, "mean_absolute_difference_in_changes_between_members_as_percent_of_their_mean_size": 24.2}}}, {"quantity": "the threshold at 0 K of dissociative ionisation, in eV", "methods_and_checks": ["A threshold is the least energy that an electron has to bring for the parts at rest, with no barrier or resonance calculated, and a negative one means that the step gives out energy. Single points in PySCF, in a triple-zeta basis with diffuse functions (quadruple zeta for CCSD(T)), on ωB97X-D3(BJ) structures, with a shared spin–orbit shift and, unless the value is vertical, zero-point energy. A member may never have been made. Each ion has the lowest form that any start reached. Other isomers weren't searched for, and may lie lower. The check that follows covers only the members that are marked as within it. On 16 measured thresholds of dissociative ionisation (of halomethanes, three hydrides and three carbonyls), ωB97M-V is off by a mean of 0.25 eV (2.1%), which passes the limit of 3% that was set beforehand, as do its trends."], "members": [{"member": "e⁻ + TiHCl → TiH⁺ + Cl + 2 e⁻", "ωB97M-V": 11.4, "PBE0-D3(BJ)": 11.49, "r²SCAN-D4": 11.7, "B2GP-PLYP-D3(BJ)": 11.45, "CCSD(T)": 11.57}, {"member": "e⁻ + TiHCl2 → TiHCl⁺ + Cl + 2 e⁻", "ωB97M-V": 12.39, "PBE0-D3(BJ)": 12.41, "r²SCAN-D4": 12.53, "B2GP-PLYP-D3(BJ)": 12.47, "CCSD(T)": 12.55}, {"member": "e⁻ + TiHCl3 → TiHCl2⁺ + Cl + 2 e⁻", "note": "The triplet of TiHCl2⁺ lies too close to its singlet to be sure of its spin.", "ωB97M-V": 12.82, "PBE0-D3(BJ)": 12.81, "r²SCAN-D4": 12.89, "B2GP-PLYP-D3(BJ)": 12.85, "CCSD(T)": 12.87}], "agreement": {"margin": 0.05, "all methods": {"on_each_member's_sign": {"agree": 3, "disagree": 0}, "on_each_pair's_order": {"agree": 3, "disagree": 0}}, "PBE0-D3(BJ) against ωB97M-V": {"on_each_member's_sign": {"agree": 3, "disagree": 0}, "on_each_pair's_order": {"agree": 3, "disagree": 0}, "mean_difference": 0.0333, "mean_absolute_difference_as_percent_of_the_mean_size": 0.3, "mean_absolute_difference_in_changes_between_members_as_percent_of_their_mean_size": 7.0}, "r²SCAN-D4 against ωB97M-V": {"on_each_member's_sign": {"agree": 3, "disagree": 0}, "on_each_pair's_order": {"agree": 3, "disagree": 0}, "mean_difference": 0.17, "mean_absolute_difference_as_percent_of_the_mean_size": 1.4, "mean_absolute_difference_in_changes_between_members_as_percent_of_their_mean_size": 16.2}, "B2GP-PLYP-D3(BJ) against ωB97M-V": {"on_each_member's_sign": {"agree": 3, "disagree": 0}, "on_each_pair's_order": {"agree": 3, "disagree": 0}, "mean_difference": 0.0533, "mean_absolute_difference_as_percent_of_the_mean_size": 0.4, "mean_absolute_difference_in_changes_between_members_as_percent_of_their_mean_size": 3.5}, "CCSD(T) against ωB97M-V": {"on_each_member's_sign": {"agree": 3, "disagree": 0}, "on_each_pair's_order": {"agree": 3, "disagree": 0}, "mean_difference": 0.127, "mean_absolute_difference_as_percent_of_the_mean_size": 1.0, "mean_absolute_difference_in_changes_between_members_as_percent_of_their_mean_size": 8.5}}}, {"quantity": "the threshold at 0 K of dissociative attachment, with the electron on what remains, in eV", "methods_and_checks": ["A threshold is the least energy that an electron has to bring for the parts at rest, with no barrier or resonance calculated, and a negative one means that the step gives out energy. Single points in PySCF, in a triple-zeta basis with diffuse functions (quadruple zeta for CCSD(T)), on ωB97X-D3(BJ) structures, with a shared spin–orbit shift and, unless the value is vertical, zero-point energy. A member may never have been made. Each ion has the lowest form that any start reached. Other isomers weren't searched for, and may lie lower. Thresholds of attachment aren't checked against measurements."], "members": [{"member": "e⁻ + TiHCl → TiH⁻ + Cl", "ωB97M-V": 4.23, "PBE0-D3(BJ)": 4.23, "r²SCAN-D4": 4.3, "B2GP-PLYP-D3(BJ)": 4.29, "CCSD(T)": 4.18}, {"member": "e⁻ + TiHCl2 → TiHCl⁻ + Cl", "note": "The methods disagree on the spin of TiHCl⁻: the doublet is lower in ωB97M-V, by up to 0.10 eV. The relaxed TiHCl⁻ is taken as the quartet in every method.", "ωB97M-V": 3.67, "PBE0-D3(BJ)": 3.6, "r²SCAN-D4": 3.72, "B2GP-PLYP-D3(BJ)": 3.82, "CCSD(T)": 3.91}, {"member": "e⁻ + TiHCl3 → TiHCl2⁻ + Cl", "note": "ωB97M-V is 0.49 eV from CCSD(T) for this value, so the main value is unsure. CCSD(T) is unsure, since its triples move it by 0.78 eV for this value.", "ωB97M-V": 2.1, "PBE0-D3(BJ)": 2.31, "r²SCAN-D4": 2.76, "B2GP-PLYP-D3(BJ)": 2.54, "CCSD(T)": 2.59}], "agreement": {"margin": 0.05, "all methods": {"on_each_member's_sign": {"agree": 3, "disagree": 0}, "on_each_pair's_order": {"agree": 3, "disagree": 0}}, "PBE0-D3(BJ) against ωB97M-V": {"on_each_member's_sign": {"agree": 3, "disagree": 0}, "on_each_pair's_order": {"agree": 3, "disagree": 0}, "mean_difference": 0.0467, "mean_absolute_difference_as_percent_of_the_mean_size": 2.8, "mean_absolute_difference_in_changes_between_members_as_percent_of_their_mean_size": 13.1}, "r²SCAN-D4 against ωB97M-V": {"on_each_member's_sign": {"agree": 3, "disagree": 0}, "on_each_pair's_order": {"agree": 3, "disagree": 0}, "mean_difference": 0.26, "mean_absolute_difference_as_percent_of_the_mean_size": 7.8, "mean_absolute_difference_in_changes_between_members_as_percent_of_their_mean_size": 28.6}, "B2GP-PLYP-D3(BJ) against ωB97M-V": {"on_each_member's_sign": {"agree": 3, "disagree": 0}, "on_each_pair's_order": {"agree": 3, "disagree": 0}, "mean_difference": 0.217, "mean_absolute_difference_as_percent_of_the_mean_size": 6.5, "mean_absolute_difference_in_changes_between_members_as_percent_of_their_mean_size": 17.8}, "CCSD(T) against ωB97M-V": {"on_each_member's_sign": {"agree": 3, "disagree": 0}, "on_each_pair's_order": {"agree": 3, "disagree": 0}, "mean_difference": 0.227, "mean_absolute_difference_as_percent_of_the_mean_size": 7.8, "mean_absolute_difference_in_changes_between_members_as_percent_of_their_mean_size": 25.4}}}]}